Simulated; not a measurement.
{"formula": "CuMn2(PO4)3", "space_group": "P-1", "property": "magnetic ground state among collinear orders", "method": {"name": "r²SCAN+U (U = 3 eV on Cu and 1.7 eV on Mn)", "program": "dft", "known_error": "On oxides and halides with a U in our tests, it told rightly whether a magnet has a net moment or is an antiferromagnet in 158 of 184, missed measured ordered moments by 0.3 μB on average, and gave an order to 10 of 11 that really have none. Its competing phases and elements may have used any of our builds. Put on one zero, their energies agreed within 0.13 meV per atom in nine of ten, but about one magnetic run in fifty ended in another state."}, "notes": ["The moments are spins alone, and a site's is that within a sphere whose radius is about 0.4 of its atom's shortest bond.", "A label such as Cu1 counts that element's sites, in the structure's order.", "In our tests on ten oxides and oxychlorides of divalent Cu, the gap in r²SCAN with a U missed measured ones by 0.4 eV on average, and was from 1.0 too narrow to 0.4 too wide.", "Where Cu is beyond divalent, the gap and the moments can be false: r²SCAN with a U gave both to LaCuO₃, whose films are paramagnetic metals (Wang et al., arXiv:2504.07369, 2025).", "With a U, an order of the d orbitals can distort a crystal far more than it really does."], "caution": "Some of these results are doubtful; see the notes after them.", "values": {"magnetic_order": "ferrimagnetic", "kind_of_order_is_decided_in_this_method": false, "net_moment_μB_per_formula_unit": 7.0, "magnetisation_T": 0.39, "site_moments_μB": {"Cu1": 0.75, "Cu2": -0.78, "Mn2": 2.53, "Mn1": 3.3, "O2": 0.04, "O7": -0.04}, "list_of_orders_from_another_structure_or_filling": [{"order": "parallel spins", "energy_meV_per_magnetic_atom": 0}, {"order": "the ground state's order (spins opposed in half of the Cu–Mn pairs at 2.99 Å, none of the Mn–Mn pairs at 4.35 Å and none at 4.84 Å)", "energy_meV_per_magnetic_atom": 1.3}, {"order": "Cu opposed to Mn (spins opposed in all of the Cu–Mn pairs at 2.99 Å, none of the Mn–Mn pairs at 4.35 Å and none at 4.84 Å)", "energy_meV_per_magnetic_atom": 2.5}]}, "structure": {"cell": {"a": 8.081, "b": 8.344, "c": 8.359, "alpha": 60.41, "beta": 61.29, "gamma": 87.5}, "sites": [["Cu", "1a", 0, 0, 0], ["Cu", "1e", 0.5, 0.5, 0], ["Mn", "2i", 0.0615, 0.3531, 0.2938], ["Mn", "2i", 0.4304, 0.1385, 0.7168], ["P", "2i", 0.2438, 0.0479, 0.1983], ["P", "2i", 0.2595, 0.7624, 0.7707], ["P", "2i", 0.2736, 0.4754, 0.4689], ["O", "2i", 0.0542, 0.6891, 0.837], ["O", "2i", 0.0731, 0.8856, 0.3959], ["O", "2i", 0.0934, 0.4914, 0.6352], ["O", "2i", 0.2235, 0.092, 0.0001], ["O", "2i", 0.2363, 0.919, 0.8295], ["O", "2i", 0.2563, 0.2345, 0.1937], ["O", "2i", 0.2606, 0.4873, 0.2851], ["O", "2i", 0.2904, 0.2713, 0.5949], ["O", "2i", 0.3329, 0.6074, 0.8931], ["O", "2i", 0.393, 0.8635, 0.5243], ["O", "2i", 0.4452, 0.015, 0.1518], ["O", "2i", 0.4541, 0.6331, 0.3502]], "relaxed_in": "r²SCAN+U (U = 3 eV on Cu and 1.7 eV on Mn)", "starting_structure": "a calculated one from the Alexandria database"}, "ground_state": {"method": "r²SCAN+U", "program": "dft", "energy_above_hull_meV_per_atom": 50}, "notes_on_the_results": {"notes": ["By their coarse meshes of k-points, the list's energies can be several meV off.", "The runs in the list of orders had another structure, spin state or filling of the orbitals than the ground state, so their energies don't measure the coupling of its spins.", "The crystal's relaxation moved far from the starting structure.", "The crystal's relaxation began in space group R-3c with 36 atoms in the primitive cell, and didn't keep that symmetry.", "The magnetic order is undecided, since the lowest states are too close to rank with confidence. One of them has a net moment of 1.0 μB per formula unit, and the values are for another. Spins are parallel out to 2.96 Å, and opposed in all of the Cu2–Mn1 pairs at 3.02 Å and in none of the Mn1–Mn2 pairs at 4.35 Å.", "This is the lowest state found from 30 collinear starts. The list's distances and energies, per Cu or Mn atom, are from rougher runs with fewer k-points, on one structure from earlier in the search, far from the final one. With the two compared states relaxed and with the full k-points, this state lies 3.3 meV per Cu or Mn atom below parallel spins. The gap depends on the order: in r²SCAN+U and on the same k-points, another state, with a net moment of 1.0 μB per formula unit, has a gap that is 0.06 eV wider. The list leaves out further states, from +5.0 up.", "Parallel spins gain 52 meV per Cu or Mn atom by a distortion that changes the crystal's symmetry, to which an opposed order led, and the comparison allows for that.", "The electrons with a U may settle in several states, and this is the lowest that a search found in this cell. The orbitals with a U have less symmetry than the starting structure, and the atoms were free to follow. A run that starts from free atoms' orbitals, with high parallel spins, ends instead in a metal. That lies 14 meV per atom above the lowest state that a search of the orbitals finds, with both on a starting guess that a learned potential had relaxed and DFT hadn't."]}}